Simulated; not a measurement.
{"formula": "Zn5Al", "space_group": "P4/mmm", "property": "orbital make-up of the electronic states", "method": {"name": "r²SCAN, with Löwdin's projections of the states", "program": "our DFT code", "known_error": "In our tests on 61 crystals, our DFT code and VASP agreed within 0.05 eV on a centre and 1 point on a share nine times in ten, but another choice of orbitals often changes a share by 10 to 60% of itself, and typically moves a centre by 0.1 eV, or by 0.3 for an early metal's d and 0.7 for a metal's p."}, "notes": ["Our DFT code projects the states on free atoms' orbitals, made orthogonal by Löwdin's method, and our own script averages over energy, so counts and shares are approximate.", "A shell's centre is the mean energy of the middle 80% of its filled states, over all its element's atoms, and its marks are the means around their 10% and 90% points. Its count includes its share of the bonds, so a formally empty shell has one too.", "In our tests against measurement (in arXiv:1505.05245 and arXiv:2007.11150), r²SCAN put the d states of Zn and Cd 1.6 to 3.2 eV too high.", "Energies are from the Fermi level, and states are counted down to −17 eV. A shell may have gaps between its marks, so its centre is a mean and needn't be a level. Weight in a distant band can pull a mark far out, and the centre too.", "Densities of states are of both spins, and are converged to about 5%, except beside narrow peaks and in dips. Those at the Fermi level are averaged over about 0.1 eV, so beside a steep edge they take in its tail."], "caution": "Some of these results are doubtful; see the notes after them.", "structure": {"cell": {"a": 2.756, "c": 11.562}, "sites": [["Zn", "1a", 0, 0, 0], ["Zn", "2g", 0, 0, 0.3268], ["Zn", "2h", 0.5, 0.5, 0.1623], ["Al", "1d", 0.5, 0.5, 0.5]], "relaxed_in": "r²SCAN", "starting_structure": "a calculated one from the Alexandria database"}, "values": {"filled_shells": {"Zn 3d": {"electrons_per_atom": 10.0, "centre_eV": -7.92, "lower_mark_eV": -8.6, "upper_mark_eV": -7.4}, "Al 3p": {"electrons_per_atom": 2.8, "centre_eV": -4.52, "lower_mark_eV": -8.9, "upper_mark_eV": -1.0}}, "states_at_the_fermi_level_per_eV_per_atom": 0.25, "mean_states_per_eV_per_atom_in_ranges_from_the_fermi_level": {"−1.5 to 0 eV": 0.3, "−0.3 to 0 eV": 0.27, "0 to 0.3 eV": 0.26, "0 to 1.5 eV": 0.27}, "shares_at_the_fermi_level_percent": {"Al 3p": 14, "Zn 3d": 3, "the rest": 83}, "states_at_the_fermi_level_per_eV_per_atom_of_its_element": {"Zn 3d": 0.008, "Al 3p": 0.22}}, "ground_state": {"method": "r²SCAN", "program": "our DFT code", "energy_above_hull_meV_per_atom": 32, "magnetic_order": "none"}, "notes_on_the_results": {"notes": ["Within 1.5 eV of the Fermi level the density of states, per eV and atom and averaged over about 0.1 eV, is highest (0.31) at −0.90 eV. Within 1.5 eV of the Fermi level it is lowest (0.25) at +0.15 eV.", "The rest of the states lies in shells that aren't named, such as most elements' outer s, or in no orbital, as between the atoms. At the Fermi level it is so large that the named shells are a poor description. Most metals' empty p shells aren't projected on, so their neighbours' counts and shares take in part of that weight."]}, "run_times": {"this_property": ["Our DFT code, r²SCAN single point with density of states (6 atoms, 507 k-points, 3,456-point k-mesh for the density of states): 26 s on 4 vCPUs (AMD EPYC)."]}}